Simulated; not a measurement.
{"formula": "ZnCr2S4", "space_group": "Fd-3m", "property": "the optical frequencies, with the atoms that move in each", "method": {"name": "lattice dynamics at Γ, starting from the crystal as relaxed in HSEsol", "program": "our DFT code", "run_in": "HSEsol", "as_run": ["Our DFT code calculated the vibrations at Γ by perturbation theory in HSEsol, for the relaxed crystal, in its magnetic order. The force constants come from a coarser k-mesh than usual, on which soft polar vibrations come out too soft."], "in_general": "The harmonic frequencies at the zone centre of the primitive cell are calculated in the ground state's own method and magnetic order, for a metal or an insulator. They leave out the longitudinal shift, anharmonicity and the rest of the zone, so they can't show that a crystal is stable. Against 15 or more crystals' measurements, r²SCAN's and HSE06's highest frequency was typically 2 or 3% off, more if soft. Our DFT code gives the force constants, or VASP the forces on displaced atoms, from which our own scripts take them. The scripts impose the crystal's symmetry and the acoustic sum rule, and find the modes."}, "notes": ["Our DFT code calculated the vibrations at Γ by perturbation theory in HSEsol, for the relaxed crystal, in its magnetic order. The force constants come from a coarser k-mesh than usual, on which soft polar vibrations come out too soft."], "values": {"lowest_optical_vibration_at_Γ_in_cm⁻¹": 132, "highest_vibration_at_Γ_without_the_longitudinal_shift_in_cm⁻¹": 398}, "structure": {"origin_choice": 2, "cell": {"a": 9.916}, "sites": [["Zn", "8a", 0.125, 0.125, 0.125], ["Cr", "16d", 0.5, 0.5, 0.5], ["S", "32e", 0.26, 0.26, 0.26]], "relaxed_in": "HSEsol", "starting_structure": "a measured one from the Crystallography Open Database"}, "notes_on_the_results": {"notes": ["Optical vibrations at Γ in cm⁻¹, each with the element that has the largest share of its kinetic energy: 132 (×3, 52% Zn), 137 (×3, 88% Zn), 140 (×3, 55% Cr), 217 (×2, 70% Cr), 257 (×3, 100% S), 262 (×3, 48% Cr), 271 (×2, 100% S), 301 (×3, 95% S), 319 (71% Cr), 324 (×2, 70% S), 326 (×3, 55% S), 350 (×3, 54% Cr), 357 (×3, 93% S), 393 (×3, 59% S), 394 (71% S), 398 (100% S). In a polar crystal these are the transverse frequencies.", "Each element's frequency in cm⁻¹, if one of its atoms moved in every primitive cell, all in step, with the other atoms held, as a root mean square over sites and directions: Zn 171, Cr 276 and S 299. The root mean square of all the frequencies at Γ, with the three acoustic ones as zero, is 278 cm⁻¹."]}, "run_times": {"this_calculation": ["Our DFT code, HSEsol DFPT Γ-point phonons with their ground state (14 atoms, 16 k-points, spin-polarised): 4.1 min on 16 vCPUs (AMD EPYC)."]}}